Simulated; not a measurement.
{"formula": "USnCl6", "space_group": "P-31c", "property": "Mössbauer parameters", "of": {"nucleus": "119Sn"}, "method": {"name": "r²SCAN", "program": "dft", "known_error": "In our tests its isomer shifts missed 27 measured ones by 0.12 mm/s on average, and its splittings were typically a quarter off, and too large for tin(II)."}, "notes": ["The parameters are for atoms at rest. Velocities are for the γ ray of 23.87 keV. They are calculated without the U, on the structure and in the magnetic order that r²SCAN+U gave. The splitting has the sign of eQVzz, for the excited level's tabulated quadrupole moment Q of −132 mb (Stone, IAEA, INDC(NDS)-0833, 2021).", "The hyperfine field rests on the calculated magnetic order, leaves out its orbital and dipolar parts, and isn't given as a value. At Sb in Pd₂MnSb it was 15% too large (Phys. Rev. C 13, OSTI 7362589).", "The isomer shift is against CaSnO₃ or SnO₂, from the density at the nucleus by a straight line that is fitted to the measured shifts of 27 sites. How well it ranks similar crystals hasn't been tested.", "Spin–orbit coupling is left out, which can move the gradients at and beside U and Sn. In our tests it moved some heavy elements' by next to nothing, and Bi's in Bi₂Se₃ by over half.", "The gradients are those of the magnetic state, whose order, uneven filling of the orbitals or slight distortion can give a site a gradient or an asymmetry that the structure's symmetry forbids.", "The remaining notes are on the crystal's structure and ground state.", "The ground state's moments on uranium are the spins alone, without the orbital moments that spin–orbit coupling brings. The real moments on uranium, and their order, may be quite different, or they may vanish.", "In our tests on UO₂, CeO₂ and CeF₃, the gap in r²SCAN+U was about 1 to 3 eV too narrow (against the measured gaps in Chen and Kaltsoyannis, J. Phys. Chem. C 126, 11426, 2022; Lukens et al., Chemical Science, 2023; and Itoh et al., Journal of Luminescence, 2009).", "With spin–orbit coupling a gap in r²SCAN+U is usually too narrow, so it needn't be nearer the real one than the gap without.", "r²SCAN+U can choose the wrong magnetic order, or give one to a crystal that really has none."], "caution": "The crystal's structure or ground state is in some doubt; see the notes after the results.", "structure": {"cell": {"a": 6.685, "c": 12.716}, "sites": [["U", "2c", "1/3", "2/3", 0.25], ["Sn", "2b", 0, 0, 0], ["Cl", "12i", 0.0081, 0.351, 0.1285]], "relaxed_in": "r²SCAN+U (U = 1 eV on uranium)", "starting_structure": "a calculated one, made by putting other elements into a structure from the Materials Project or the Crystallography Open Database and relaxing it with the learned potential PET-OMat"}, "values": {"sites": {"Sn": {"isomer_shift_mm_per_s": 4.34, "quadrupole_splitting_mm_per_s": 0.04, "Vzz_1e21_V_per_m2": -0.43, "asymmetry": 0, "Vzz_axis": "along c", "contact_hyperfine_field_T": null}}}, "ground_state": {"method": "r²SCAN+U", "program": "dft", "energy_above_hull_meV_per_atom": 27, "magnetic_order": "ferromagnetic", "kind_of_order_is_decided_in_this_method": false}, "notes_on_the_results": {"notes": ["At Sn the calculation gives a contact hyperfine field of −12.1 T, counted as positive along the crystal's net spin moment.", "By Löwdin's projections, Sn's valence shell holds 1.94 s and 1.24 p electrons, of which the p orbital along the axis of Vzz holds 0.42 electrons, and the two across it 0.41 each on average. These counts move charge from anions to cations, so they compare only between sites with like neighbours, and to about 0.03 electron. In our tests an imbalance of under 0.2 electron followed the gradient poorly. In a few test crystals an s electron was worth about +3.6 mm/s of shift, and a p electron −0.4.", "The remaining notes are on the crystal's structure and ground state.", "The magnetic order is undecided, since the lowest states are too close to rank with confidence.", "The gap depends on the order: in r²SCAN+U and on the same k-points, another state, with opposed spins and no net moment, has a gap that is 0.16 eV wider.", "The electrons with a U may settle in several states, and this is the lowest that a search found in this cell."]}, "run_times": {"this_property": ["r²SCAN single point (16 atoms, 32 k-points, spin-polarised): 27 s on 4 vCPUs (AMD EPYC).", "r²SCAN single point, 2 runs (16 atoms, 108 k-points, spin-polarised): 14 to 23 s each on 16 vCPUs.", "r²SCAN single point with electric field gradients (16 atoms, 108 k-points, spin-polarised): 22 s on 16 vCPUs (Intel Xeon).", "Together these used 18 vCPU-minutes."]}}